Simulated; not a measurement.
{"formula": "K2LaTa5O15", "space_group": "P4/mbm", "property": "Bader charges", "method": {"name": "r²SCAN, with Bader's analysis of the density", "program": "our DFT code", "known_error": "In our tests on over 100 crystals, our DFT code's and VASP's mean charges of an element differed by 0.01 e in the median, and by about 0.3 e at most, in perchlorates, where our DFT code's match a calculation with all the electrons."}, "notes": ["Sites are numbered by element in the order of the structure's list, and are given only where an element's atoms differ by 0.05 e or more.", "A Bader charge is not an oxidation state: in a salt it's usually smaller, and in an alloy it also counts how the atoms share the space.", "Our own script averages the atoms' charges, and gives any maximum of the density on a bond between two like atoms of a non-metal or metalloid to those atoms.", "The values leave out spin–orbit coupling.", "The remaining notes are on the crystal's structure and ground state.", "In a wide-gap oxide of Ti, V, Nb, Ta, Mo or W, the gap in r²SCAN is typically 0 to 15% below the measured edge of absorption, by our tests."], "values": {"mean_charges_e": {"K": 0.88, "La": 2.19, "Ta": 3.07, "O": -1.29}, "charges_of_unlike_sites_e": {"O1": -1.25, "O2": -1.28, "O3": -1.29, "O4": -1.25, "O5": -1.33}, "mean_basin_volumes_Å3": {"K": 18.7, "La": 16.9, "Ta": 9.0, "O": 14.1}}, "structure": {"cell": {"a": 12.606, "c": 3.921}, "sites": [["K", "4g", 0.1696, 0.6696, 0], ["La", "2a", 0, 0, 0], ["Ta", "2c", 0, 0.5, 0.5], ["Ta", "8j", 0.0765, 0.2144, 0.5], ["O", "2d", 0, 0.5, 0], ["O", "4h", 0.2838, 0.7838, 0.5], ["O", "8i", 0.0776, 0.1947, 0], ["O", "8j", 0.0019, 0.6571, 0.5], ["O", "8j", 0.0615, 0.8667, 0.5]], "relaxed_in": "r²SCAN", "starting_structure": "a calculated one from the Materials Project"}, "ground_state": {"method": "r²SCAN", "program": "our DFT code", "energy_above_hull_meV_per_atom": 0, "magnetic_order": "none"}, "run_times": {"this_property": ["Our DFT code, r²SCAN single point with Bader charges (46 atoms, 90 k-points): 40 s on 16 vCPUs (AMD EPYC)."]}}